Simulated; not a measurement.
{"formula": "NiGeP", "space_group": "Pmn2_1", "property": "orbital make-up of the electronic states", "method": {"name": "r²SCAN, with Löwdin's projections of the states", "program": "our DFT code", "known_error": "In our tests on 61 crystals, our DFT code and VASP agreed within 0.05 eV on a centre and 1 point on a share nine times in ten, but another choice of orbitals often changes a share by 10 to 60% of itself, and typically moves a centre by 0.1 eV, or by 0.3 for an early metal's d and 0.7 for a metal's p."}, "notes": ["Our DFT code projects the states on free atoms' orbitals, made orthogonal by Löwdin's method, and our own script averages over energy, so counts and shares are approximate.", "A shell's centre is the mean energy of the middle 80% of its filled states, over all its element's atoms, and its marks are the means around their 10% and 90% points. Its count includes its share of the bonds, so a formally empty shell has one too.", "Energies are from the Fermi level, and states are counted down to −12 eV, or −17 for Ge 4s, Ge 4p and P 3p. A shell may have gaps between its marks, so its centre is a mean and needn't be a level. Weight in a distant band can pull a mark far out, and the centre too.", "Densities of states are of both spins, and are converged to about 5%, except beside narrow peaks and in dips. Those at the Fermi level are averaged over about 0.1 eV, so beside a steep edge they take in its tail.", "The rest of the states lies in shells that aren't named, such as most elements' outer s, or in no orbital, as between the atoms. Most metals' empty p shells aren't projected on, so their neighbours' counts and shares take in part of that weight."], "values": {"filled_shells": {"Ni 3d": {"electrons_per_atom": 8.8, "centre_eV": -2.97, "lower_mark_eV": -4.7, "upper_mark_eV": -1.7}, "Ge 4s": {"electrons_per_atom": 1.5, "centre_eV": -8.51, "lower_mark_eV": -12.1, "upper_mark_eV": -3.6}, "Ge 4p": {"electrons_per_atom": 2.7, "centre_eV": -3.89, "lower_mark_eV": null, "upper_mark_eV": -1.0}, "P 3p": {"electrons_per_atom": 3.5, "centre_eV": -4.14, "lower_mark_eV": -8.1, "upper_mark_eV": -1.1}}, "states_at_the_fermi_level_per_eV_per_atom": 0.15, "mean_states_per_eV_per_atom_in_ranges_from_the_fermi_level": {"−1.5 to 0 eV": 0.43, "−0.3 to 0 eV": 0.17, "0 to 0.3 eV": 0.16, "0 to 1.5 eV": 0.34}, "shares_at_the_fermi_level_percent": {"Ni 3d": 34, "P 3p": 30, "Ge 4p": 23, "Ge 4s": 4, "the rest": 8}, "states_at_the_fermi_level_per_eV_per_atom_of_its_element": {"Ni 3d": 0.16, "Ge 4s": 0.017, "Ge 4p": 0.11, "P 3p": 0.14}}, "structure": {"cell": {"a": 2.938, "b": 5.095, "c": 5.777}, "sites": [["Ni", "2a", 0, 0.2236, 0], ["Ge", "2a", 0, 0.4264, 0.3739], ["P", "2a", 0, 0.0677, 0.6352]], "relaxed_in": "r²SCAN", "starting_structure": "a calculated one from the Alexandria database"}, "ground_state": {"method": "r²SCAN", "program": "our DFT code", "energy_above_hull_meV_per_atom": 60, "magnetic_order": "none"}, "notes_on_the_results": {"notes": ["Part of Ge 4p lies far down, among the s bands, which pull its lower mark down to −10.0 eV, so that isn't given as a value.", "Within 1.5 eV of the Fermi level the density of states, per eV and atom and averaged over about 0.1 eV, is highest (0.67) at −1.20 eV. Within 1.5 eV of the Fermi level it is lowest (0.15) at +0.05 eV.", "The remaining notes are on the crystal's structure and ground state.", "Another structure of this formula, one from Alexandria in space group P2_1/c, lies 13 meV per atom below the crystal."]}, "run_times": {"this_property": ["Our DFT code, r²SCAN single point with density of states (6 atoms, 504 k-points, 3,432-point k-mesh for the density of states): 26 s on 16 vCPUs (AMD EPYC)."]}}